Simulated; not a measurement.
{"formula": "CsPbI3", "space_group": "Pnma", "property": "the gap and the moments in a hybrid functional", "method": {"name": "a hybrid functional, starting from the crystal as relaxed in r²SCAN+rVV10", "program": "dft", "settings": {"hybrid": "r2SCAN0"}, "run_in": "r²SCAN0", "as_run": ["The DFT code calculated the crystal as relaxed in r²SCAN+rVV10, with no atom moved, in r²SCAN0, which has 25% exact exchange at every range, with the rest of exchange and correlation from r²SCAN."], "in_general": "Bands and any moments are made self-consistent in the hybrid from the ground state's magnetic order, with atoms held and without spin–orbit coupling. The less a crystal screens, the more exact exchange it needs. In our tests against 125 nonmagnetic solids' measured gaps, HSE06 was mostly nearer where PBE0 gave under 5 eV, which averaged 0.5 too wide. PBE0 was nearer above. Beyond 6.5 eV both fell short. The DFT code gives the levels and the moments, and our own scripts find the band edges among them.", "caveats": ["Spin–orbit coupling, which is left out, may narrow this gap. In our tests on 186 insulators with lead, pooled over methods from PBE and r²SCAN to hybrids and G₀W₀, it took 0.3 eV off the gap in the median, and up to 1.4.", "Two forms have this group. This is the yellow one, and the black perovskite is calculated apart."]}, "notes": ["The DFT code calculated the crystal as relaxed in r²SCAN+rVV10, with no atom moved, in r²SCAN0, which has 25% exact exchange at every range, with the rest of exchange and correlation from r²SCAN."], "structure": {"cell": {"a": 10.448, "b": 4.789, "c": 17.746}, "sites": [["Cs", "4c", 0.0836, 0.25, 0.1715], ["Pb", "4c", 0.3396, 0.25, 0.9391], ["I", "4c", 0.1999, 0.25, 0.7862], ["I", "4c", 0.3385, 0.25, 0.5022], ["I", "4c", 0.4669, 0.25, 0.1142]], "relaxed_in": "r²SCAN+rVV10", "starting_structure": "a measured one from the Crystallography Open Database"}, "values": {"band_gap_by_r²SCAN0_in_eV": 4.09}, "notes_on_the_results": {"notes": ["Band gap (r²SCAN0): 4.09 eV, indirect, from a point near k = (0, 0.17, 0) to the zone-boundary point k = (0.5, 0, 0). The least direct gap is 4.14 eV, at a point near k = (0.39, 0, 0). Spin–orbit coupling, which is left out, may narrow this gap. In our tests on 186 insulators with lead, pooled over methods from PBE and r²SCAN to hybrids and G₀W₀, it took 0.3 eV off the gap in the median, and up to 1.4. r²SCAN+rVV10's own gap is 2.82 eV, from a point near k = (0, 0.17, 0) to the zone-boundary point k = (0.5, 0, 0.5), and its least direct gap is 2.87 eV. Here k is in the reciprocal axes of the conventional cell."]}, "run_times": {"this_calculation": ["r²SCAN0 single point with band energies (20 atoms, 10 k-points, bands at 9 k-points): 92 s on 32 vCPUs (Intel Xeon)."]}}